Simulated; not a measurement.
{"material": "Bi(0001) on C(0001) (graphite structure)", "family": "metal films on covalent crystals", "design": {"metal": "Bi(0001)", "substrate": "graphite(0001)"}, "interface": "Bi(0001) on C(0001) (graphite structure)", "metal_structure": "α-arsenic", "model": "A clean film on a clean face, at 0 K. It is strained to a common cell with at least six of its atoms to a layer, and never to a smaller one or a multiple of that, even where the two lattices match, so it usually meets the face at many different sites. The work of adhesion is the work to part them, or twice the metal's surface energy if that is less. The contact angle follows from it by the Young–Dupré equation.", "method": "r²SCAN+rVV10 with PAW at 450 eV, in the DFT code. The learned potential PET-MAD searched for the face's reconstruction and the film's placing, and DFT relaxed the lowest that it found, with the ceramic's lower half held and the film's outer layers rigid. There is no dipole correction. The ceramic's surface energy is for a slab 50 Å thick, with four times the layers of the one under the film and all its atoms free, by r²SCAN+rVV10, with its own PAW datasets and a smooth cutoff centred on 450 eV, with a dipole correction and 0.05 eV of smearing. A slab half as thick gives the same within 1%. Each material's crystal, the ceramic's surface energy, the metal's and an insulator's band edges were calculated once beforehand, and aren't among this design's timed runs. The crystals and edges are from the DFT code, and a surface energy whose method isn't given above is from the DFT code.", "check_against_measurements": {"summary": "This method failed its check. The work of adhesion was compared with published wetting, mostly read at second hand. Nearly all is of liquid drops, whose works were divided by 0.78, the median ratio of the liquids' measured tensions to the calculated surface energies. On 27 pairs, changes were 0.65 J/m² off, where 0.45 was allowed and predicting none gives 0.61, and the values were 0.7 J/m² too high on average, perhaps because the measured faces were oxidised. Changes of metal on one crystal were 0.44 off, against 0.70, and changes of crystal 0.92, against 0.36. The angle was not scored, and the height and the barrier are unchecked. Only six of the listed crystals were compared, and no film of Sb, Bi or a compound.", "properties": {}}, "warnings": ["There is no spin–orbit coupling, which weakens the bonds of metallic bismuth, and lowers the conduction edge of a compound of lead or bismuth."], "caution": "Some of these results are doubtful; see the notes after them.", "work_of_adhesion_J_per_m2": 0.28, "work_to_part_J_per_m2": 0.28, "work_to_part_before_sides_relax_J_per_m2": 0.28, "work_to_part_by_PET_MAD_J_per_m2": -0.02, "given_back_as_sides_relax_J_per_m2": {"film": 0.0, "ceramic": 0.0}, "contact_angle_degrees": 96, "metal_surface_energy_J_per_m2": 0.31, "ceramic_surface_energy_mean_of_both_faces_J_per_m2": 0.22, "first_layer_above_highest_ceramic_atom_angstrom": 3.73, "first_layer_to_nearest_ceramic_atom": {"Bi–C": {"least_angstrom": 3.8, "mean_angstrom": 3.87, "film_atoms": 6, "film_atoms_near_the_least": 6, "near_means_within_angstrom": 0.35}}, "in_the_top_angstrom_of_a_cell_of_the_bare_face": "2 C", "area_angstrom2": 104.4, "film_principal_strains": [0.0452, -0.0593], "angle_as_laid_between_film_shortest_in_plane_bond_and_face_shortest_repeat_degrees": 27.5, "k_mesh": [6, 1, 1], "crystals": ["Bi is indexed in R-3m, with a = 4.521 Å, c = 12.034 Å, as DFT relaxed it. It started from the Crystallography Open Database's entry 9009658, which PET-MAD relaxed first."], "structure_relaxed_by_PET_MAD": {"cell_angstrom": [[0.0, 4.252, 0.0], [-24.551, 0.0, 0.0], [0.0, 0.0, 35.52]], "elements": ["C", "C", "C", "C", "C", "C", "C", "C", "C", "C", "C", "C", "C", "C", "C", "C", "C", "C", "C", "C", "C", "C", "C", "C", "C", "C", "C", "C", "C", "C", "C", "C", "C", "C", "C", "C", "C", "C", "C", "C", "C", "C", "C", "C", "C", "C", "C", "C", "C", "C", "C", "C", "C", "C", "C", "C", "C", "C", "C", "C", "C", "C", "C", "C", "C", "C", "C", "C", "C", "C", "C", "C", "C", "C", "C", "C", "C", "C", "C", "C", "C", "C", "C", "C", "C", "C", "C", "C", "C", "C", "C", "C", "C", "C", "C", "C", "C", "C", "C", "C", "C", "C", "C", "C", "C", "C", "C", "C", "C", "C", "C", "C", "C", "C", "C", "C", "C", "C", "C", "C", "C", "C", "C", "C", "C", "C", "C", "C", "C", "C", "C", "C", "C", "C", "C", "C", "C", "C", "C", "C", "C", "C", "C", "C", "C", "C", "C", "C", "C", "C", "C", "C", "C", "C", "C", "C", "C", "C", "C", "C", "Bi", "Bi", "Bi", "Bi", "Bi", "Bi", "Bi", "Bi", "Bi", "Bi", "Bi", "Bi", "Bi", "Bi", "Bi", "Bi", "Bi", "Bi", "Bi", "Bi", "Bi", "Bi", "Bi", "Bi", "Bi", "Bi", "Bi", "Bi", "Bi", "Bi", "Bi", "Bi", "Bi", "Bi", "Bi", "Bi"], "positions_angstrom": [[-22.133, 4.235, 5.5], [-23.36, 2.109, 5.5], [-19.678, 4.235, 5.5], [-20.905, 2.109, 5.5], [-17.222, 4.235, 5.5], [-18.45, 2.109, 5.5], [-14.767, 4.235, 5.5], [-15.995, 2.109, 5.5], [-12.312, 4.235, 5.5], [-13.54, 2.109, 5.5], [-9.857, 4.235, 5.5], [-11.085, 2.109, 5.5], [-7.402, 4.235, 5.5], [-8.63, 2.109, 5.5], [-4.947, 4.235, 5.5], [-6.174, 2.109, 5.5], [-2.492, 4.235, 5.5], [-3.719, 2.109, 5.5], [-0.037, 4.235, 5.5], [-1.264, 2.109, 5.5], [-20.905, 0.692, 5.5], [-22.133, 2.818, 5.5], [-18.45, 0.692, 5.5], [-19.678, 2.818, 5.5], [-15.995, 0.692, 5.5], [-17.222, 2.818, 5.5], [-13.54, 0.692, 5.5], [-14.767, 2.818, 5.5], [-11.085, 0.692, 5.5], [-12.312, 2.818, 5.5], [-8.63, 0.692, 5.5], [-9.857, 2.818, 5.5], [-6.174, 0.692, 5.5], [-7.402, 2.818, 5.5], [-3.719, 0.692, 5.5], [-4.947, 2.818, 5.5], [-1.264, 0.692, 5.5], [-2.492, 2.818, 5.5], [-23.36, 0.692, 5.5], [-0.037, 2.818, 5.5], [-22.096, 0.0, 9.065], [-23.323, 2.126, 9.065], [-19.641, 0.0, 9.065], [-20.868, 2.126, 9.065], [-17.186, 0.0, 9.065], [-18.413, 2.126, 9.065], [-14.731, 0.0, 9.065], [-15.958, 2.126, 9.065], [-12.276, 0.0, 9.065], [-13.503, 2.126, 9.065], [-9.82, 0.0, 9.065], [-11.048, 2.126, 9.065], [-7.365, 0.0, 9.065], [-8.593, 2.126, 9.065], [-4.91, 0.0, 9.065], [-6.138, 2.126, 9.065], [-2.455, 0.0, 9.065], [-3.683, 2.126, 9.065], [0.0, 0.0, 9.065], [-1.228, 2.126, 9.065], [-22.096, 1.418, 9.065], [-23.323, 3.544, 9.065], [-19.641, 1.418, 9.065], [-20.868, 3.544, 9.065], [-17.186, 1.418, 9.065], [-18.413, 3.544, 9.065], [-14.731, 1.418, 9.065], [-15.958, 3.544, 9.065], [-12.276, 1.418, 9.065], [-13.503, 3.544, 9.065], [-9.82, 1.418, 9.065], [-11.048, 3.544, 9.065], [-7.365, 1.418, 9.065], [-8.593, 3.544, 9.065], [-4.91, 1.418, 9.065], [-6.138, 3.544, 9.065], [-2.455, 1.418, 9.065], [-3.683, 3.544, 9.065], [0.0, 1.418, 9.065], [-1.228, 3.544, 9.065], [-22.056, -0.042, 12.844], [-23.284, 2.084, 12.834], [-19.601, -0.042, 12.868], [-20.829, 2.084, 12.856], [-17.146, -0.042, 12.889], [-18.374, 2.084, 12.879], [-14.691, -0.042, 12.9], [-15.919, 2.084, 12.897], [-12.236, -0.042, 12.9], [-13.464, 2.084, 12.902], [-9.781, -0.042, 12.888], [-11.008, 2.084, 12.895], [-7.326, -0.042, 12.866], [-8.554, 2.084, 12.878], [-4.871, -0.042, 12.842], [-6.098, 2.084, 12.854], [-2.416, -0.042, 12.825], [-3.643, 2.084, 12.831], [0.04, -0.042, 12.828], [-1.188, 2.084, 12.824], [-20.829, 0.666, 12.856], [-22.056, 2.793, 12.844], [-18.374, 0.666, 12.879], [-19.601, 2.793, 12.868], [-15.919, 0.666, 12.896], [-17.146, 2.792, 12.889], [-13.464, 0.666, 12.902], [-14.691, 2.792, 12.901], [-11.009, 0.666, 12.896], [-12.236, 2.792, 12.9], [-8.554, 0.666, 12.878], [-9.781, 2.792, 12.888], [-6.098, 0.666, 12.854], [-7.326, 2.793, 12.866], [-3.643, 0.667, 12.831], [-4.871, 2.793, 12.841], [-1.188, 0.667, 12.824], [-2.416, 2.793, 12.825], [-23.284, 0.666, 12.835], [0.04, 2.793, 12.827], [-22.023, -0.055, 16.38], [-23.251, 2.07, 16.359], [-19.57, -0.056, 16.408], [-20.797, 2.072, 16.396], [-17.114, -0.055, 16.437], [-18.341, 2.071, 16.424], [-14.658, -0.055, 16.448], [-15.887, 2.07, 16.443], [-12.203, -0.055, 16.456], [-13.43, 2.07, 16.454], [-9.746, -0.056, 16.439], [-10.975, 2.071, 16.449], [-7.292, -0.054, 16.42], [-8.519, 2.072, 16.434], [-4.836, -0.054, 16.38], [-6.063, 2.071, 16.394], [-2.382, -0.056, 16.351], [-3.61, 2.072, 16.364], [-24.479, -0.054, 16.349], [-1.153, 2.072, 16.348], [-22.023, 1.362, 16.38], [-23.252, 3.49, 16.359], [-19.57, 1.363, 16.408], [-20.797, 3.488, 16.396], [-17.114, 1.362, 16.436], [-18.341, 3.488, 16.425], [-14.658, 1.362, 16.449], [-15.887, 3.488, 16.443], [-12.203, 1.362, 16.456], [-13.43, 3.488, 16.453], [-9.746, 1.364, 16.439], [-10.975, 3.488, 16.45], [-7.292, 1.363, 16.418], [-8.519, 3.489, 16.433], [-4.836, 1.362, 16.379], [-6.063, 3.491, 16.395], [-2.382, 1.364, 16.349], [-3.61, 3.489, 16.365], [-24.479, 1.362, 16.349], [-1.153, 3.489, 16.348], [-26.994, 4.897, 20.104], [-22.878, 2.774, 20.087], [-18.774, 4.911, 20.095], [-14.702, 2.786, 20.121], [-10.641, 4.911, 20.117], [-31.102, 2.764, 20.09], [-28.421, 2.77, 21.703], [-24.299, 4.902, 21.694], [-20.203, 2.786, 21.697], [-16.12, 4.914, 21.726], [-12.04, 2.785, 21.735], [-32.506, 4.892, 21.705], [-30.188, 4.885, 24.396], [-26.097, 2.759, 24.396], [-22.005, 4.885, 24.396], [-17.913, 2.759, 24.396], [-13.821, 4.885, 24.396], [-9.729, 2.759, 24.396], [-27.46, 4.885, 26.009], [-23.369, 2.759, 26.009], [-19.277, 4.885, 26.009], [-15.185, 2.759, 26.009], [-11.093, 4.885, 26.009], [-31.552, 2.759, 26.009], [-28.824, 2.759, 28.407], [-24.733, 4.885, 28.407], [-20.641, 2.759, 28.407], [-16.549, 4.885, 28.407], [-12.457, 2.759, 28.407], [-32.916, 4.885, 28.407], [-30.188, 4.885, 30.02], [-26.097, 2.759, 30.02], [-22.005, 4.885, 30.02], [-17.913, 2.759, 30.02], [-13.821, 4.885, 30.02], [-9.729, 2.759, 30.02]]}, "structure_relaxed_by_DFT": {"cell_angstrom": [[0.0, 4.252, 0.0], [-24.551, 0.0, 0.0], [0.0, 0.0, 35.52]], "elements": ["C", "C", "C", "C", "C", "C", "C", "C", "C", "C", "C", "C", "C", "C", "C", "C", "C", "C", "C", "C", "C", "C", "C", "C", "C", "C", "C", "C", "C", "C", "C", "C", "C", "C", "C", "C", "C", "C", "C", "C", "C", "C", "C", "C", "C", "C", "C", "C", "C", "C", "C", "C", "C", "C", "C", "C", "C", "C", "C", "C", "C", "C", "C", "C", "C", "C", "C", "C", "C", "C", "C", "C", "C", "C", "C", "C", "C", "C", "C", "C", "C", "C", "C", "C", "C", "C", "C", "C", "C", "C", "C", "C", "C", "C", "C", "C", "C", "C", "C", "C", "C", "C", "C", "C", "C", "C", "C", "C", "C", "C", "C", "C", "C", "C", "C", "C", "C", "C", "C", "C", "C", "C", "C", "C", "C", "C", "C", "C", "C", "C", "C", "C", "C", "C", "C", "C", "C", "C", "C", "C", "C", "C", "C", "C", "C", "C", "C", "C", "C", "C", "C", "C", "C", "C", "C", "C", "C", "C", "C", "C", "Bi", "Bi", "Bi", "Bi", "Bi", "Bi", "Bi", "Bi", "Bi", "Bi", "Bi", "Bi", "Bi", "Bi", "Bi", "Bi", "Bi", "Bi", "Bi", "Bi", "Bi", "Bi", "Bi", "Bi", "Bi", "Bi", "Bi", "Bi", "Bi", "Bi", "Bi", "Bi", "Bi", "Bi", "Bi", "Bi"], "positions_angstrom": [[-22.133, 4.235, 5.5], [-23.36, 2.109, 5.5], [-19.678, 4.235, 5.5], [-20.905, 2.109, 5.5], [-17.222, 4.235, 5.5], [-18.45, 2.109, 5.5], [-14.767, 4.235, 5.5], [-15.995, 2.109, 5.5], [-12.312, 4.235, 5.5], [-13.54, 2.109, 5.5], [-9.857, 4.235, 5.5], [-11.085, 2.109, 5.5], [-7.402, 4.235, 5.5], [-8.63, 2.109, 5.5], [-4.947, 4.235, 5.5], [-6.174, 2.109, 5.5], [-2.492, 4.235, 5.5], [-3.719, 2.109, 5.5], [-0.037, 4.235, 5.5], [-1.264, 2.109, 5.5], [-20.905, 0.692, 5.5], [-22.133, 2.818, 5.5], [-18.45, 0.692, 5.5], [-19.678, 2.818, 5.5], [-15.995, 0.692, 5.5], [-17.222, 2.818, 5.5], [-13.54, 0.692, 5.5], [-14.767, 2.818, 5.5], [-11.085, 0.692, 5.5], [-12.312, 2.818, 5.5], [-8.63, 0.692, 5.5], [-9.857, 2.818, 5.5], [-6.174, 0.692, 5.5], [-7.402, 2.818, 5.5], [-3.719, 0.692, 5.5], [-4.947, 2.818, 5.5], [-1.264, 0.692, 5.5], [-2.492, 2.818, 5.5], [-23.36, 0.692, 5.5], [-0.037, 2.818, 5.5], [-22.096, 0.0, 9.065], [-23.323, 2.126, 9.065], [-19.641, 0.0, 9.065], [-20.868, 2.126, 9.065], [-17.186, 0.0, 9.065], [-18.413, 2.126, 9.065], [-14.731, 0.0, 9.065], [-15.958, 2.126, 9.065], [-12.276, 0.0, 9.065], [-13.503, 2.126, 9.065], [-9.82, 0.0, 9.065], [-11.048, 2.126, 9.065], [-7.365, 0.0, 9.065], [-8.593, 2.126, 9.065], [-4.91, 0.0, 9.065], [-6.138, 2.126, 9.065], [-2.455, 0.0, 9.065], [-3.683, 2.126, 9.065], [0.0, 0.0, 9.065], [-1.228, 2.126, 9.065], [-22.096, 1.418, 9.065], [-23.323, 3.544, 9.065], [-19.641, 1.418, 9.065], [-20.868, 3.544, 9.065], [-17.186, 1.418, 9.065], [-18.413, 3.544, 9.065], [-14.731, 1.418, 9.065], [-15.958, 3.544, 9.065], [-12.276, 1.418, 9.065], [-13.503, 3.544, 9.065], [-9.82, 1.418, 9.065], [-11.048, 3.544, 9.065], [-7.365, 1.418, 9.065], [-8.593, 3.544, 9.065], [-4.91, 1.418, 9.065], [-6.138, 3.544, 9.065], [-2.455, 1.418, 9.065], [-3.683, 3.544, 9.065], [0.0, 1.418, 9.065], [-1.228, 3.544, 9.065], [-22.059, -0.045, 12.485], [-23.286, 2.081, 12.483], [-19.604, -0.045, 12.487], [-20.831, 2.081, 12.486], [-17.149, -0.045, 12.489], [-18.376, 2.081, 12.488], [-14.694, -0.045, 12.489], [-15.921, 2.081, 12.49], [-12.238, -0.045, 12.488], [-13.466, 2.081, 12.489], [-9.783, -0.045, 12.487], [-11.011, 2.081, 12.488], [-7.328, -0.045, 12.485], [-8.556, 2.081, 12.486], [-4.873, -0.045, 12.482], [-6.101, 2.081, 12.483], [-2.418, -0.045, 12.481], [-3.646, 2.081, 12.481], [0.037, -0.045, 12.482], [-1.19, 2.081, 12.481], [-20.831, 0.664, 12.486], [-22.059, 2.79, 12.485], [-18.376, 0.664, 12.488], [-19.604, 2.79, 12.487], [-15.921, 0.664, 12.49], [-17.149, 2.79, 12.489], [-13.466, 0.664, 12.489], [-14.694, 2.79, 12.489], [-11.011, 0.664, 12.488], [-12.238, 2.79, 12.488], [-8.556, 0.664, 12.486], [-9.783, 2.79, 12.487], [-6.101, 0.664, 12.483], [-7.328, 2.79, 12.485], [-3.646, 0.664, 12.481], [-4.873, 2.79, 12.482], [-1.19, 0.664, 12.481], [-2.418, 2.79, 12.481], [-23.286, 0.664, 12.484], [0.037, 2.79, 12.482], [-22.04, -0.042, 15.903], [-23.267, 2.084, 15.898], [-19.585, -0.042, 15.904], [-20.812, 2.084, 15.907], [-17.129, -0.042, 15.912], [-18.357, 2.085, 15.906], [-14.674, -0.041, 15.913], [-15.902, 2.085, 15.914], [-12.218, -0.042, 15.91], [-13.446, 2.085, 15.912], [-9.763, -0.042, 15.904], [-10.991, 2.085, 15.904], [-7.308, -0.042, 15.902], [-8.536, 2.084, 15.905], [-4.853, -0.042, 15.902], [-6.081, 2.084, 15.898], [-2.398, -0.042, 15.896], [-3.626, 2.084, 15.9], [-24.495, -0.042, 15.901], [-1.171, 2.084, 15.9], [-22.04, 1.376, 15.903], [-23.267, 3.502, 15.898], [-19.585, 1.376, 15.904], [-20.812, 3.502, 15.907], [-17.129, 1.376, 15.912], [-18.357, 3.502, 15.906], [-14.674, 1.376, 15.912], [-15.902, 3.502, 15.914], [-12.218, 1.376, 15.909], [-13.446, 3.502, 15.912], [-9.763, 1.376, 15.904], [-10.991, 3.502, 15.904], [-7.308, 1.376, 15.901], [-8.536, 3.502, 15.905], [-4.853, 1.376, 15.902], [-6.081, 3.502, 15.899], [-2.398, 1.376, 15.896], [-3.626, 3.502, 15.9], [-24.495, 1.376, 15.901], [-1.171, 3.502, 15.9], [-27.027, 4.893, 19.635], [-22.926, 2.772, 19.633], [-18.836, 4.894, 19.656], [-14.756, 2.772, 19.669], [-10.664, 4.892, 19.655], [-31.123, 2.756, 19.641], [-28.45, 2.766, 21.264], [-24.355, 4.898, 21.259], [-20.268, 2.768, 21.275], [-16.179, 4.898, 21.294], [-12.083, 2.766, 21.285], [-32.541, 4.883, 21.272], [-30.162, 4.893, 23.864], [-26.07, 2.767, 23.864], [-21.979, 4.893, 23.864], [-17.887, 2.767, 23.864], [-13.795, 4.893, 23.864], [-9.703, 2.767, 23.864], [-27.434, 4.893, 25.477], [-23.342, 2.767, 25.477], [-19.251, 4.893, 25.477], [-15.159, 2.767, 25.477], [-11.067, 4.893, 25.477], [-31.526, 2.767, 25.477], [-28.798, 2.767, 27.875], [-24.706, 4.893, 27.875], [-20.615, 2.767, 27.875], [-16.523, 4.893, 27.875], [-12.431, 2.767, 27.875], [-32.89, 4.893, 27.875], [-30.162, 4.893, 29.488], [-26.07, 2.767, 29.488], [-21.979, 4.893, 29.488], [-17.887, 2.767, 29.488], [-13.795, 4.893, 29.488], [-9.703, 2.767, 29.488]]}, "notes_on_the_results": {"warnings": ["The film lies on a thinner slab than the surface energy is for, and wasn't tried on a thicker one.", "PET-MAD has no long-range dispersion, and widens the gaps between this crystal's layers. The lowest is held 6% too wide. DFT may have stopped before the upper ones closed, so a rise of the whole top layer isn't the film's doing, and the work to part may be a little low.", "The film lies far from the ceramic, and its relaxation tested each atom's force but not the net pull on the film. So it may lie a little high, which would make the work to part a little low."]}, "run_times": ["search of a film's placings with PET-MAD (196 atoms): 151 s on 16 vCPUs (Intel Xeon).", "r²SCAN+rVV10 relaxation of a slab, 5 runs (36 to 196 atoms): 30 to 508 s each on 16 vCPUs (AMD EPYC)."]}